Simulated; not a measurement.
{"formula": "Ni2AuSe3", "space_group": "P-3m1", "property": "optical response and colour of a metal", "method": {"name": "r²SCAN", "program": "dft", "known_error": "In our tests on 21 metals, its reflectance near 633 nm missed the measured one by 4 percentage points in the median, but by 19 to 28 in copper, TiN and AuAl₂, and in an earlier test by 38 in VN."}, "notes": ["The spectrum is that of independent particles, without local fields or spin–orbit coupling. The free electrons' damping isn't calculated, but taken as 0.1 eV. The transitions between bands are smeared by 0.1 eV, and their lifetimes, which would smooth peaks and dips, are left out.", "A reflectance is a flat surface's at normal incidence, and the colour is that of its mirror reflection in daylight. They and ε are means over polarisations. The film is free-standing and has that mean ε, and the sunlight is AM1.5G. The sphere is far smaller than the wavelength, and a value for a range is a mean over photon energy.", "The lowest plasmon is taken as the first energy at which ε₁ rises through zero with an ε₂ under 2, or under 5 if that zero is sharp. The strongest peak of energy loss can lie far higher. Over 8 eV ε₁ often grazes zero, so the plasmon can be many eV wide, and another zero could have counted. Its energy hasn't been tested against measurement."], "values": {"unscreened_plasma_energy_of_free_electrons_eV": 2.68, "least_unscreened_plasma_energy_over_polarisations_eV": 1.88, "polarisation_of_plasmon_and_onset": "across c", "lowest_plasmon_eV": 19.18, "interband_onset_eV": null, "reflectance_percent": {"450 nm": 56, "550 nm": 58, "633 nm": 60, "650 nm": 60}, "permittivity_at_633_nm": {"ε1": -2.9, "ε2": 25}, "interband_ε2": {"0.5 eV": 29, "0.75 eV": 29, "1 eV": 29, "1.25 eV": 30, "1.5 eV": 35, "2 eV": 25, "3 eV": 11, "5 eV": 5.6}, "plasmonic_quality_−ε1/ε2_at_633_nm": 0.12, "colour_CIELAB": {"L*": 81, "a*": 1, "b*": 3, "C*": 3}, "sunlight_absorbed_by_an_opaque_piece_percent": 42, "daylight_through_a_10_nm_film_percent": 21, "width_of_hyperbolic_range_eV": 0.0, "absorption_of_a_small_sphere_in_water_um2_per_um3": {"400 to 700 nm": 17, "700 to 1350 nm": 3.8}, "mean_interband_ε2_from_800_to_2500_nm": 30}, "structure": {"cell": {"a": 7.025, "c": 5.034}, "sites": [["Ni", "1a", 0, 0, 0], ["Ni", "3e", 0.5, 0, 0], ["Au", "2d", "1/3", "2/3", 0.3402], ["Se", "6i", 0.1745, 0.8255, 0.7657]], "relaxed_in": "r²SCAN", "starting_structure": "a calculated one from the Alexandria database"}, "ground_state": {"method": "r²SCAN", "program": "dft", "energy_above_hull_meV_per_atom": 59, "magnetic_order": "none"}, "notes_on_the_results": {"notes": ["The free electrons' plasma energy is 2.68 eV (3.0 across c and 1.9 along c). The plasmon is given for light polarised across c, where the crystal conducts best. That polarisation's ε₁ first rises through zero at 0.62 eV, but with an ε₂ of 39 that is too damped to count as a plasmon. The lowest zero that is sharp, or has little loss, is the plasmon at 19.18 eV.", "Up to 8 eV, the mean ε₂ of the transitions between bands has a local peak of 35 at 1.6 eV. For light polarised across c, the ε₂ of the transitions between bands is already over 1 at 0.3 eV, the lowest energy that is looked at, so no onset is given. A clear window, in which it stays under 1 just above the plasmon, is looked for only where the plasmon lies under 5 eV.", "Between 0.5 and 5 eV, a small sphere of it in water absorbs with its most prominent peak at 4.47 eV, where its cross-section for each volume is 77 μm² per μm³ and ε is −0.91 + 4.8i for the polarisation that absorbs most. The sphere's plasmon needs ε₁ near −3.5 and a small ε₂.", "From 4.96 eV to 6.91 eV, ε₁ is negative for one polarisation and positive for another, and that is the widest of several such stretches. But to count as hyperbolic it has to be larger in size than ε₂ in both, and no such range is 0.05 eV wide. Within that stretch it comes nearest at 5.44 eV, where ε is 0.76 + 5.7i across c and −0.74 + 5.6i along c."]}, "run_times": {"this_property": ["r²SCAN single point with independent-particle optics (12 atoms, 252 k-points, 63-point k-mesh for the optics, 188 bands, k·p interpolation between the k-points): 2.5 min on 4 vCPUs (AMD EPYC)."]}}